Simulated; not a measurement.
{"formula": "ScTiIn2", "space_group": "P4/mmm", "property": "altermagnetism and spin splitting", "method": {"name": "r²SCAN", "program": "dft", "known_error": "Its classing of a given order agreed with a second analysis for all 137 antiferromagnets in our tests, so it is as sure as the calculated order and structure."}, "notes": ["The remaining notes are on the crystal's structure and ground state.", "r²SCAN can give a metal moments that are too large, or that the real one lacks, and can choose the wrong order."], "values": {"is_altermagnet": false, "largest_spin_moment_within_a_sphere_μB": 1.46}, "structure": {"cell": {"a": 4.341, "c": 4.423}, "sites": [["Sc", "1a", 0, 0, 0], ["Ti", "1c", 0.5, 0.5, 0], ["In", "2e", 0, 0.5, 0.5]], "relaxed_in": "r²SCAN", "starting_structure": "a calculated one from the Alexandria database"}, "ground_state": {"method": "r²SCAN", "program": "dft", "energy_above_hull_meV_per_atom": 0, "magnetic_order": "antiferromagnetic"}, "notes_on_the_results": {"notes": ["In the calculated order, spins are parallel out to 4.34 Å, and opposed in all of the Ti–Ti pairs at 4.42 Å and in none at 6.14 Å. The real crystal's pattern can be another.", "It isn't an altermagnet, since a translation takes one spin's atoms to the other's, which makes the two spins' bands the same at every k-point. None of the orders that were searched is one."]}}